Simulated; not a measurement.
{"material": "amorphous Ca₇₀Ti₃₀", "nominal_atomic_percent": {"Ca": 70.0, "Ti": 30.0}, "how_its_cells_were_made": "The learned potential PET-MAD-S 1.6 cooled 6 melts of about 100 atoms (starting temperature 1400 to 1700 K) at 15 to 19 K/ps, with its pressure corrected to DFT's, to 45% of their starting temperature, and then to 300 K in a few ps. VASP, in r²SCAN at one k-point, without spin, then relaxed each glass's atoms and volume at 0 K. So fast a quench leaves more disorder than a real glass has, and the composition may really crystallise or unmix.", "caution": "Some of these results are doubtful; see the notes after them.", "cell": "Number 2 of 6. One cell's values scatter about the glass's.", "atoms_in_the_cell": {"Ca": 70, "Ti": 30}, "structure": {"method": "A learned potential's quench, relaxed in r²SCAN by VASP.", "cubic_cell_side_angstrom": 15.279, "positions_angstrom": {"Ca": [[10.36, 12.68, 4.59], [1.38, 11.39, 6.93], [3.95, 10.47, 9.55], [3.09, 0.88, 14.38], [8.68, 5.17, 11.4], [7.38, 8.54, 9.9], [12.36, 4.06, 11.05], [4.41, 14.39, 8.73], [3.17, 2.12, 10.72], [9.03, 4.12, 1.07], [6.12, 14.9, 11.88], [6.46, 2.59, 8.88], [0.63, 4.98, 10.41], [5.56, 13.29, 0.17], [8.03, 8.06, 0.7], [8.29, 6.87, 4.04], [7.5, 12.09, 9.17], [7.28, 14.35, 3.36], [12.64, 11.08, 13.76], [14.16, 1.77, 8.6], [9.73, 9.01, 12.73], [13.7, 7.81, 12.21], [5.7, 7.27, 13.23], [15.15, 1.51, 12.34], [9.45, 1.18, 10.98], [7.87, 2.8, 4.81], [2.06, 7.5, 7.4], [5.79, 1.9, 1.65], [15.26, 10.98, 10.96], [2.97, 14.66, 2.54], [11.31, 6.17, 14.34], [2.11, 3.47, 7.16], [4.64, 5.74, 9.76], [10.97, 4.43, 4.75], [1.29, 15.05, 6.03], [2.18, 8.0, 11.76], [14.63, 4.54, 14.09], [13.87, 5.38, 7.11], [12.67, 14.31, 11.24], [0.97, 14.23, 9.78], [9.38, 12.93, 12.51], [14.08, 13.58, 3.63], [5.44, 5.48, 1.64], [13.88, 9.09, 7.95], [11.93, 13.96, 0.27], [6.25, 3.18, 13.24], [8.15, 15.01, 7.13], [10.31, 3.31, 8.12], [9.11, 11.65, 0.74], [3.08, 12.7, 12.49], [4.78, 1.14, 5.56], [9.6, 9.55, 6.66], [2.87, 4.72, 13.87], [13.32, 12.87, 7.4], [14.31, 2.55, 4.56], [2.56, 3.0, 3.12], [7.25, 10.5, 3.58], [0.12, 13.51, 14.24], [11.65, 2.14, 14.13], [14.72, 1.21, 1.08], [4.79, 5.21, 5.27], [4.74, 12.46, 5.71], [10.73, 1.11, 2.67], [11.63, 0.59, 6.16], [7.88, 5.86, 7.48], [5.45, 8.78, 6.33], [11.23, 10.92, 9.89], [8.46, 0.38, 14.9], [11.05, 7.09, 9.23], [6.29, 10.82, 12.82]], "Ti": [[0.93, 7.4, 14.81], [14.04, 8.9, 0.18], [4.66, 8.53, 2.9], [2.77, 9.76, 4.52], [3.51, 7.63, 0.35], [12.62, 10.26, 4.99], [4.97, 9.94, 0.64], [13.89, 6.48, 1.14], [0.85, 10.21, 14.47], [12.62, 4.16, 1.72], [2.33, 9.71, 1.68], [11.28, 9.11, 0.79], [12.23, 11.21, 2.25], [15.04, 11.2, 1.41], [15.26, 10.35, 4.03], [13.49, 5.94, 3.78], [10.64, 9.35, 3.36], [3.22, 9.79, 14.09], [14.92, 7.99, 5.01], [15.13, 4.29, 1.97], [11.35, 6.74, 2.34], [11.95, 7.65, 5.08], [0.82, 5.59, 4.06], [0.48, 7.95, 2.34], [2.05, 5.87, 1.61], [1.77, 11.95, 3.33], [4.24, 11.32, 2.74], [2.54, 7.3, 4.01], [13.22, 8.78, 2.83], [2.58, 11.98, 0.54]]}}, "density": {"method": "The volume that VASP's r²SCAN gave after the learned potential's quench.", "known_error": "Against 31 measured amorphous metals it was 3% high on average, and its root-mean-square error in a change was 9%.", "g_per_cm3": 1.97}, "resistivity": {"method": "Calculated by the Kubo–Greenwood formula, in r²SCAN without spin, by our plane-wave PAW DFT code, at 500 eV on a shifted 3×3×3 mesh. The formula's delta function is broadened to a half-width of 0.1 eV at 1/e of its height. The conductivity is averaged over the axes. The structure is VASP's relaxed one, with no thermal motion, so the temperature enters only by the Fermi function. Spin–orbit coupling, localisation beyond the cell, and a real sample's impurities, voids and surfaces are left out.", "known_error": "It narrowly missed our bar on 93 measured amorphous metals with under 40% of Mn, Fe and Co. It was about 10% low on average, and the root-mean-square error of the logarithm was 26% (32% among films), against 53% for one constant. By a split made afterwards, the 71 that are based on transition metals give 21% against 28%, with 83% of clearly different pairs in the right order, where our bar is 85%. All ten that measure over 300 µΩ cm came out at 0.4 to 0.7 of that. Only one of the 93 held nitrogen, and none was a boride or phosphide of an early transition metal.", "at_300_k_microohm_cm": 106.0, "at_other_broadenings_microohm_cm": {"0.05 eV": 102.0, "0.2 eV": 120.0, "0.4 eV": 159.0}, "notes_on_the_results": {"cautions": ["Among the checked alloys that were calculated at 100 to 200 µΩ cm, one constant did as well as this method (22%), so a small difference from another such alloy may not be real."]}}, "density_of_states": {"method": "Our sums over the same levels, in r²SCAN without spin, by our plane-wave PAW DFT code, each broadened by exp(−x²/s²) with s = 0.15 eV, and counting both spins.", "known_error": "It wasn't checked against measurements. A measured Sommerfeld coefficient is larger than the bare one, by the electrons' coupling to vibrations and spins.", "at_the_fermi_level_per_ev_and_atom": 1.2}, "notes_on_the_results": {"caution": ["Some or all of this alloy's cells have partly unmixed, into domains about as wide as a cell. So the values can depend on the cell's size, and needn't be a uniform glass's."]}, "run_times": ["r²SCAN ground state and Kubo–Greenwood sums in our DFT code (100 atoms): 654 s on 16 vCPUs (AMD EPYC)."]}